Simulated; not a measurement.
{"formula": "Cs2TlMoBr6", "space_group": "Fm-3m", "property": "band gap", "method": {"name": "HSE06, without phonons or spin–orbit coupling", "program": "dft", "known_error": "In our one test on a magnet of a 4d or 5d metal HSE06's gap was about 2 eV wider than the measured one, and in 44 magnetic insulators of 3d metals it missed by 0.7 eV on average."}, "notes": ["Whether the gap is direct is judged in the zone of the magnetic cell, which is twice as large as the crystal's primitive cell and folds its bands.", "Spin–orbit coupling, which is left out, may narrow this gap.", "In our tests on 202 insulators with thallium, it took 0.15 eV off the gap in the median, and up to 1.0.", "Excitations within a partly filled d shell can absorb light far below this gap.", "An atomic sphere holds only a third to three quarters of a 4d or 5d ion's spin.", "The remaining notes are on the crystal's structure and ground state.", "r²SCAN+U+rVV10 can choose the wrong magnetic order, or give one to a crystal that really has none."], "caution": "The crystal's structure or ground state is in some doubt; see the notes after the results.", "values": {"band_gap_eV": 3.36, "gap_type": "indirect, but nearly direct", "least_direct_gap_eV": 3.38, "band_gap_with_spin_orbit_eV": null, "sizes_of_the_largest_moments_within_atomic_spheres_μB": {"Mo": 2.25}}, "structure": {"cell": {"a": 11.384}, "sites": [["Cs", "8c", 0.25, 0.25, 0.25], ["Tl", "4a", 0, 0, 0], ["Mo", "4b", 0.5, 0.5, 0.5], ["Br", "24e", 0.2705, 0, 0]], "relaxed_in": "r²SCAN+U+rVV10 (U = 2.7 eV on Mo)", "starting_structure": "a calculated one from the Open Quantum Materials Database"}, "ground_state": {"method": "r²SCAN+U+rVV10", "program": "dft", "energy_above_hull_meV_per_atom": 27, "band_gap_eV": 3.02, "band_gap_with_spin_orbit_eV": 2.77, "magnetic_order": "antiferromagnetic"}, "notes_on_the_results": {"notes": ["HSE06 with spin–orbit coupling isn't set up here for magnets. The change that the coupling makes in r²SCAN+U+rVV10 would leave a gap of 3.10 eV, but what it does to this partly filled shell there needn't hold in HSE06.", "The remaining notes are on the crystal's structure and ground state.", "The gap in r²SCAN+U+rVV10 may be too narrow, but a U on Mo or W can also open a gap in a crystal that is really a metal."]}, "run_times": {"this_property": ["HSE06 single point with band energies (20 atoms, 16 k-points, bands at 2 k-points, spin-polarised): 56 s on 16 vCPUs (Intel Xeon).", "PBEsol+U single point (20 atoms, 4 k-points, spin-polarised): 6 s on 4 vCPUs (AMD EPYC).", "HSE06 single point (20 atoms, 16 k-points, spin-polarised): 55 s on 16 vCPUs (Intel Xeon).", "Together these used 30 vCPU-minutes."]}}